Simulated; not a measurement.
{"material": "amorphous SiO₂/largely crystalline HfO₂ with an oxide layer of 75% Ti and 25% Be", "family": "dipole layers between amorphous silica and largely crystalline hafnia", "design": {"dopant": "Ti", "codopant": "Be", "share": 25}, "added_cations_1e14_per_cm2": {"Be": 1.81, "Ti": 5.44}, "method": "Learned potentials made this structure. NEP89 quenched the two films, and PET-MAD relaxed them, and then, with every mass set to 25 u, melted the middle of the stack at 5000 K, held it at 3200 K for 4.5 ps, cooled it to 1400 K in 9 ps and then to 100 K, and relaxed it. r²SCAN at 500 eV (PAW, Γ point, dipole correction) then relaxed it for up to 12 steps, towards 0.12 eV/Å. Atoms tagged 0 stayed where the potentials put them, and those tagged 2 moved as one body. The undoped stacks' and crystalline oxides' values were calculated beforehand in the DFT code, with the same PAW files. A threshold shift is the vacuum step of a blank, which is the same stack with a layer of HfO₂, less this stack's.", "check_against_measurements": "This method missed its check: for six elements, differences between mean shifts were 0.32 V off, where 0.25 was allowed and predicting no change gives 0.44. That supports a large change's direction, and not its size. The other quantities are unchecked. No measured shift was compared for Be. Measured with Ti alone, in other stacks: about +0.25 V for 1 nm of its oxide (Maeng et al., Applied Physics Letters 96, 082905, 2010).", "limits": "There is no silicon channel, gate metal or fixed charge, and the layer was put at the interface by hand. The potentials have no explicit long-range electrostatics. PET-MAD's energies favour large dipoles more than r²SCAN's do, so it probably exaggerates differences between layers. The slab's free faces can set its gap. The melt's height is fixed by an assumed volume for each oxide, which the added thickness mostly repeats.", "note": "This is one small glass. Its step scatters from glass to glass by 0.6 to 1.2 V, depending on the layer, so only the mean of many is a prediction. A state's shares are as the DFT code divides it among the atoms, and another division would give other shares.", "zero_of_the_shifts": "The blank only adds HfO₂ to HfO₂, which should shift nothing, yet its vacuum step lies 0.26 ± 0.05 V from that of the stack with no layer, for an unknown cause. So the zero of these shifts is unsure by about that much, and those from the blank were mostly more negative than the measured ones. This layer's mean shift is negative from the blank and positive from the stack with no layer, so the calculation doesn't show which way it moves a threshold.", "threshold_shift_of_all_cells_V": {"mean": -0.066, "standard_error": 0.066, "cells": 126, "mean_from_the_stack_with_no_layer": 0.199}, "r2SCAN": {"vacuum_step_hafnia_less_silica_eV": -1.146, "slab_gap_eV": 2.899, "highest_filled_state_shares": {"O": 0.95, "Si": 0.0, "Hf": 0.05, "Be": 0.01, "Ti": 0.0}, "lowest_empty_state_shares": {"O": 0.2, "Si": 0.0, "Hf": 0.04, "Be": 0.0, "Ti": 0.75}, "threshold_shift_V": -0.144, "largest_force_left_eV_per_angstrom": 0.109, "dopants": {"Be": {"effective_coordination_number": 3.21, "oxygen_bond_angstrom": 1.59, "share_of_its_oxygens_on_Si": 0.14, "share_of_its_oxygens_on_Hf": 0.57}, "Ti": {"effective_coordination_number": 4.13, "oxygen_bond_angstrom": 1.87, "share_of_its_oxygens_on_Si": 0.31, "share_of_its_oxygens_on_Hf": 0.77}}, "Si_O_Si_bridges": 41, "oxygens_on_one_Si": 14, "O_O_bonds": 0}, "structure_from_the_learned_potentials": {"cell_angstrom": [10.5, 10.5, 28.0], "elements": "O O O Si O Si Si Si Si O O O Si O O Si O O Si O Si O O Si O Si O Si O Si O O O O O Si O O Si O Si O O O O O O Si O O O O O O O Si O Si Si Si Si O Si O O O O O Si O O O O Hf O Hf Hf O O O O O O O O O Hf Hf O O O Hf O Hf O O O O Hf O Hf O O O Hf O Hf Hf O O O O Hf Hf Hf O Hf Hf O Hf O O O Hf Hf Hf O O O Hf O Hf O O O O O O O O Hf O O O O Be O O Ti O O O O O O O Ti O Ti O Ti Ti O O Ti Be", "tags": "1010011110010111110000110000100011111101010100100001000111101011010101002212212212222111212111222221221121112122122111121111221212211121211112221111111111111111111111", "positions_angstrom": [[3.192, 5.462, 9.627], [8.64, 5.703, 7.3], [2.272, 9.835, 8.9], [5.654, 4.928, 6.49], [6.681, 10.021, 8.599], [6.078, 1.006, 8.899], [0.76, 7.817, 11.686], [6.075, 9.934, 15.662], [1.792, 4.917, 8.994], [6.353, 4.644, 7.936], [8.553, 8.902, 7.181], [4.191, 5.927, 12.065], [1.719, 0.686, 8.281], [5.596, 3.571, 14.965], [7.778, 6.302, 11.614], [8.672, 1.138, 10.32], [4.801, 1.138, 9.918], [7.276, 1.724, 9.726], [2.967, 1.622, 5.711], [2.766, 3.223, 5.4], [8.082, 9.222, 8.679], [2.188, 3.916, 7.769], [7.858, 7.866, 9.52], [0.7, 2.605, 10.422], [8.873, 7.211, 5.152], [7.969, 4.474, 8.146], [9.904, 9.843, 5.14], [2.728, 4.519, 6.354], [9.902, 7.36, 12.439], [0.227, 0.651, 5.681], [0.451, 7.987, 6.522], [4.494, 1.259, 5.218], [7.15, 9.651, 16.916], [9.022, 10.215, 9.589], [8.303, 4.56, 9.714], [2.35, 8.288, 9.209], [1.655, 1.686, 9.53], [6.464, 8.524, 11.747], [8.563, 2.838, 5.758], [9.734, 2.268, 9.892], [8.208, 5.837, 5.729], [6.489, 4.047, 11.661], [2.876, 1.287, 7.306], [5.681, 6.553, 10.08], [8.455, 3.114, 7.372], [5.592, 3.574, 5.624], [1.253, 9.224, 12.299], [9.53, 8.482, 5.968], [0.432, 0.506, 7.297], [6.58, 5.996, 5.682], [1.726, 0.815, 5.019], [0.963, 7.932, 10.052], [4.114, 5.325, 6.615], [0.811, 6.047, 8.308], [7.326, 1.817, 5.343], [6.922, 7.372, 10.731], [3.108, 0.709, 12.019], [4.12, 6.448, 10.51], [5.806, 9.483, 12.876], [1.43, 6.865, 7.056], [4.572, 1.247, 11.532], [1.761, 5.754, 5.905], [7.887, 4.701, 11.27], [0.988, 4.168, 10.149], [8.563, 4.352, 5.073], [4.286, 9.116, 13.227], [5.712, 1.647, 7.457], [3.553, 7.947, 10.242], [5.797, 2.002, 5.886], [8.772, 1.064, 15.889], [2.737, 7.598, 7.686], [9.898, 2.016, 5.377], [8.251, 3.029, 21.167], [9.725, 10.028, 22.552], [5.706, 0.972, 15.552], [9.726, 3.028, 22.552], [1.887, 8.278, 21.449], [6.899, 8.25, 19.301], [0.52, 4.776, 22.92], [3.0, 6.528, 21.164], [3.754, 2.302, 18.209], [5.721, 6.53, 20.97], [8.579, 1.28, 22.98], [3.328, 4.778, 22.978], [8.249, 6.531, 21.168], [7.601, 2.458, 14.047], [4.166, 7.182, 16.084], [2.432, 9.775, 13.714], [0.52, 8.279, 22.922], [4.417, 7.441, 18.174], [5.72, 10.028, 20.971], [8.562, 1.922, 17.607], [6.977, 4.73, 19.346], [2.774, 6.501, 18.856], [0.474, 3.028, 20.964], [5.769, 1.278, 22.927], [3.003, 3.028, 21.164], [8.58, 8.28, 22.981], [4.474, 3.027, 22.554], [2.305, 10.463, 17.425], [7.138, 1.28, 21.456], [3.327, 1.279, 22.977], [8.785, 4.821, 15.73], [2.515, 7.727, 14.621], [7.139, 4.779, 21.454], [2.762, 4.161, 13.541], [6.062, 6.432, 18.81], [0.942, 9.937, 18.699], [0.471, 10.027, 20.965], [6.89, 3.203, 17.226], [0.472, 6.529, 20.965], [8.581, 4.781, 22.98], [5.252, 4.462, 13.171], [7.136, 8.28, 21.457], [1.89, 4.777, 21.449], [0.461, 5.747, 14.719], [0.774, 7.586, 15.734], [9.0, 6.249, 13.859], [1.819, 4.764, 19.283], [4.471, 10.028, 22.555], [1.919, 8.233, 19.367], [1.484, 1.322, 19.377], [9.156, 7.705, 15.219], [9.277, 9.67, 16.24], [1.888, 1.279, 21.448], [9.725, 6.529, 22.552], [2.287, 6.684, 16.924], [5.769, 4.778, 22.924], [10.428, 2.834, 14.478], [4.472, 6.527, 22.554], [5.724, 3.028, 20.97], [5.521, 3.252, 18.813], [4.361, 5.947, 14.536], [9.56, 0.178, 18.112], [3.327, 8.278, 22.976], [6.745, 9.431, 14.231], [0.52, 1.279, 22.92], [7.028, 1.314, 19.151], [4.785, 8.99, 15.886], [10.158, 3.101, 17.58], [1.715, 3.033, 18.335], [2.999, 10.029, 21.165], [8.248, 10.029, 21.168], [5.768, 8.278, 22.929], [0.884, 2.365, 12.013], [3.556, 0.714, 17.87], [8.759, 1.132, 11.938], [0.028, 8.481, 17.403], [2.472, 2.322, 13.019], [5.81, 0.492, 12.255], [1.761, 6.599, 12.128], [1.782, 3.79, 16.474], [9.028, 4.241, 12.372], [4.802, 10.365, 18.311], [4.358, 2.725, 12.264], [0.576, 9.498, 15.074], [6.357, 10.022, 18.84], [7.006, 5.54, 14.055], [2.715, 5.973, 13.494], [4.469, 4.984, 18.844], [6.939, 4.713, 15.769], [9.088, 2.48, 13.188], [2.347, 1.211, 14.362], [6.122, 6.094, 16.731], [0.147, 4.011, 15.766], [6.31, 2.169, 14.892]]}, "structure_after_r2SCAN": {"cell_angstrom": [10.5, 10.5, 28.0], "elements": "O O O Si O Si Si Si Si O O O Si O O Si O O Si O Si O O Si O Si O Si O Si O O O O O Si O O Si O Si O O O O O O Si O O O O O O O Si O Si Si Si Si O Si O O O O O Si O O O O Hf O Hf Hf O O O O O O O O O Hf Hf O O O Hf O Hf O O O O Hf O Hf O O O Hf O Hf Hf O O O O Hf Hf Hf O Hf Hf O Hf O O O Hf Hf Hf O O O Hf O Hf O O O O O O O O Hf O O O O Be O O Ti O O O O O O O Ti O Ti O Ti Ti O O Ti Be", "tags": "1010011110010111110000110000100011111101010100100001000111101011010101002212212212222111212111222221221121112122122111121111221212211121211112221111111111111111111111", "positions_angstrom": [[3.201, 5.443, 9.569], [8.64, 5.703, 7.3], [2.325, 9.857, 8.896], [5.654, 4.928, 6.49], [6.681, 10.021, 8.599], [6.069, 0.994, 8.879], [0.799, 7.758, 11.554], [6.145, 9.878, 15.502], [1.781, 4.911, 8.985], [6.353, 4.644, 7.936], [8.553, 8.902, 7.181], [4.229, 5.845, 11.955], [1.719, 0.686, 8.281], [5.474, 3.574, 14.913], [7.786, 6.194, 11.552], [8.626, 1.122, 10.357], [4.742, 1.083, 9.82], [7.242, 1.71, 9.741], [2.967, 1.622, 5.711], [2.766, 3.223, 5.4], [8.082, 9.222, 8.679], [2.188, 3.916, 7.769], [7.9, 7.825, 9.462], [0.676, 2.601, 10.407], [8.873, 7.211, 5.152], [7.969, 4.474, 8.146], [9.904, 9.843, 5.14], [2.728, 4.519, 6.354], [9.924, 7.283, 12.24], [0.227, 0.651, 5.681], [0.451, 7.987, 6.522], [4.494, 1.259, 5.218], [7.268, 9.605, 16.704], [8.997, 10.202, 9.629], [8.336, 4.509, 9.695], [2.399, 8.306, 9.173], [1.627, 1.699, 9.503], [6.55, 8.449, 11.663], [8.563, 2.838, 5.758], [9.695, 2.243, 9.943], [8.208, 5.837, 5.729], [6.493, 3.909, 11.595], [2.876, 1.287, 7.306], [5.712, 6.512, 9.987], [8.455, 3.114, 7.372], [5.592, 3.574, 5.624], [1.303, 9.133, 12.208], [9.53, 8.482, 5.968], [0.432, 0.506, 7.297], [6.58, 5.996, 5.682], [1.726, 0.815, 5.019], [0.988, 7.942, 9.941], [4.114, 5.325, 6.615], [0.811, 6.047, 8.308], [7.326, 1.817, 5.343], [6.968, 7.288, 10.652], [3.114, 0.577, 11.945], [4.154, 6.416, 10.429], [5.873, 9.429, 12.747], [1.43, 6.865, 7.056], [4.553, 1.141, 11.427], [1.761, 5.754, 5.905], [7.88, 4.582, 11.236], [0.965, 4.162, 10.136], [8.563, 4.352, 5.073], [4.373, 9.031, 13.122], [5.712, 1.647, 7.457], [3.597, 7.929, 10.202], [5.797, 2.002, 5.886], [8.911, 0.895, 15.524], [2.737, 7.598, 7.686], [9.898, 2.016, 5.377], [8.424, 2.756, 20.846], [9.898, 9.755, 22.23], [5.629, 0.872, 15.454], [9.9, 2.756, 22.23], [2.061, 8.005, 21.127], [7.059, 7.999, 18.984], [0.694, 4.504, 22.598], [3.174, 6.255, 20.842], [3.86, 2.072, 17.871], [5.895, 6.257, 20.649], [8.753, 1.007, 22.659], [3.502, 4.506, 22.657], [8.422, 6.259, 20.846], [7.541, 2.624, 14.232], [4.278, 7.057, 15.882], [2.511, 9.685, 13.597], [0.693, 8.006, 22.601], [4.542, 7.191, 17.96], [5.894, 9.756, 20.649], [8.704, 1.688, 17.291], [7.133, 4.438, 18.984], [2.901, 6.241, 18.575], [0.647, 2.755, 20.642], [5.942, 1.005, 22.606], [3.176, 2.756, 20.842], [8.753, 8.008, 22.659], [4.648, 2.754, 22.232], [2.468, 10.166, 17.102], [7.311, 1.007, 21.134], [3.5, 1.006, 22.656], [8.925, 4.769, 15.51], [2.61, 7.641, 14.445], [7.313, 4.506, 21.132], [2.816, 4.06, 13.393], [6.22, 6.178, 18.509], [1.094, 9.682, 18.392], [0.645, 9.754, 20.643], [6.933, 2.841, 16.816], [0.645, 6.256, 20.644], [8.754, 4.508, 22.658], [5.183, 4.304, 13.064], [7.309, 8.007, 21.136], [2.063, 4.504, 21.127], [0.598, 5.638, 14.439], [0.875, 7.421, 15.519], [9.066, 6.121, 13.628], [1.989, 4.485, 18.988], [4.645, 9.755, 22.233], [2.058, 7.981, 19.06], [1.667, 1.048, 19.058], [9.238, 7.569, 14.985], [9.387, 9.489, 15.935], [2.062, 1.006, 21.126], [9.898, 6.256, 22.23], [2.38, 6.497, 16.675], [5.942, 4.505, 22.603], [10.504, 2.73, 14.327], [4.646, 6.254, 22.233], [5.897, 2.755, 20.648], [5.63, 2.985, 18.511], [4.373, 5.838, 14.346], [9.742, 0.021, 17.776], [3.5, 8.006, 22.655], [6.848, 9.445, 14.073], [0.693, 1.006, 22.598], [7.196, 1.086, 18.868], [4.937, 8.84, 15.725], [10.265, 2.907, 17.298], [1.836, 2.782, 18.037], [3.173, 9.756, 20.843], [8.422, 9.757, 20.846], [5.941, 8.006, 22.608], [0.93, 2.29, 11.964], [3.692, 0.482, 17.541], [8.656, 1.116, 11.986], [0.087, 8.258, 17.164], [2.492, 2.211, 12.946], [5.832, 0.414, 12.088], [1.795, 6.523, 11.956], [1.904, 3.655, 16.233], [9.022, 4.125, 12.345], [4.922, 10.176, 18.094], [4.333, 2.612, 12.137], [0.662, 9.357, 14.879], [6.481, 9.796, 18.6], [7.039, 5.452, 13.876], [2.715, 5.876, 13.343], [4.628, 4.719, 18.537], [7.057, 4.6, 15.479], [8.974, 2.389, 13.294], [2.39, 1.102, 14.295], [6.254, 5.98, 16.454], [0.264, 3.925, 15.575], [6.267, 2.235, 15.27]]}, "run_times": ["melt and quench of 2 cells with the learned potential PET-MAD, 64 runs (166 atoms): 2,324 to 5,666 s each on 4 vCPUs (AMD EPYC, Intel Xeon).", "r²SCAN relaxation, 128 runs (166 atoms): 115 to 806 s each on 16 vCPUs (AMD EPYC, Intel Xeon).", "HSE06 single point, 4 runs (166 atoms): 637 to 804 s each on 16 vCPUs (AMD EPYC, Intel Xeon)."]}